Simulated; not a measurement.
{"formula": "Ag4Au5Al", "space_group": "P4/mmm", "property": "orbital make-up of the electronic states", "method": {"name": "r²SCAN, with Löwdin's projections of the states", "program": "our DFT code", "known_error": "In our tests on 61 crystals, our DFT code and VASP agreed within 0.05 eV on a centre and 1 point on a share nine times in ten, but another choice of orbitals often changes a share by 10 to 60% of itself, and typically moves a centre by 0.1 eV, or by 0.3 for an early metal's d and 0.7 for a metal's p."}, "notes": ["Our DFT code projects the states on free atoms' orbitals, made orthogonal by Löwdin's method, and our own script averages over energy, so counts and shares are approximate.", "A shell's centre is the mean energy of the middle 80% of its filled states, over all its element's atoms, and its marks are the means around their 10% and 90% points. Its count includes its share of the bonds, so a formally empty shell has one too.", "Energies are from the Fermi level, and states are counted down to −12 eV, or −17 for Al 3p. A shell may have gaps between its marks, so its centre is a mean and needn't be a level. Weight in a distant band can pull a mark far out, and the centre too.", "Densities of states are of both spins, and are converged to about 5%, except beside narrow peaks and in dips. Those at the Fermi level are averaged over about 0.1 eV, so beside a steep edge they take in its tail.", "These states are calculated without spin–orbit coupling, which would split Au 5d."], "caution": "Some of these results are doubtful; see the notes after them.", "values": {"filled_shells": {"Ag 4d": {"electrons_per_atom": 9.9, "centre_eV": -4.61, "lower_mark_eV": -6.2, "upper_mark_eV": -3.0}, "Au 5d": {"electrons_per_atom": 9.7, "centre_eV": -4.73, "lower_mark_eV": -6.6, "upper_mark_eV": -2.8}, "Al 3p": {"electrons_per_atom": 2.5, "centre_eV": -5.17, "lower_mark_eV": -9.1, "upper_mark_eV": -0.9}}, "states_at_the_fermi_level_per_eV_per_atom": 0.24, "mean_states_per_eV_per_atom_in_ranges_from_the_fermi_level": {"−1.5 to 0 eV": 0.25, "−0.3 to 0 eV": 0.25, "0 to 0.3 eV": 0.25, "0 to 1.5 eV": 0.26}, "shares_at_the_fermi_level_percent": {"Au 5d": 15, "Al 3p": 10, "Ag 4d": 7, "the rest": 68}, "states_at_the_fermi_level_per_eV_per_atom_of_its_element": {"Ag 4d": 0.04, "Au 5d": 0.073, "Al 3p": 0.24}}, "structure": {"cell": {"a": 2.967, "c": 19.447}, "sites": [["Ag", "2g", 0, 0, 0.1025], ["Ag", "2g", 0, 0, 0.3072], ["Au", "1c", 0.5, 0.5, 0], ["Au", "2h", 0.5, 0.5, 0.205], ["Au", "2h", 0.5, 0.5, 0.4141], ["Al", "1b", 0, 0, 0.5]], "relaxed_in": "r²SCAN", "starting_structure": "a calculated one from the Alexandria database"}, "ground_state": {"method": "r²SCAN", "program": "our DFT code", "energy_above_hull_meV_per_atom": 14, "magnetic_order": "none"}, "notes_on_the_results": {"notes": ["Within 1.5 eV of the Fermi level the density of states, per eV and atom and averaged over about 0.1 eV, is highest (0.28) at +1.40 eV. Within 1.5 eV of the Fermi level it is lowest (0.24) at −0.85 eV.", "The rest of the states lies in shells that aren't named, such as most elements' outer s, or in no orbital, as between the atoms. At the Fermi level it is so large that the named shells are a poor description. Most metals' empty p shells aren't projected on, so their neighbours' counts and shares take in part of that weight."]}, "run_times": {"this_property": ["Our DFT code, r²SCAN single point with density of states (10 atoms, 432 k-points, 1,936-point k-mesh for the density of states): 21 s on 16 vCPUs (AMD EPYC)."]}}